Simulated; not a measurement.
{"material": "Pm-3n Nb₃Ge(100) on I4₁md NbP(001)", "family": "joints between two conductors", "design": {"substrate": "NbP", "film": "Nb3Ge", "fit": 1}, "method": "One abrupt interface between two stoichiometric slabs in vacuum, at 0 K, with the film strained to the substrate. Indices are on the axes of each space group's standard setting. Each crystal was relaxed beforehand in r²SCAN+rVV10 in VASP. The learned potential PET-MAD ranked its faces and endings, and with D3 chose the arrangement, and but for magnetic metals and some other magnets set the film's thinning and inner displacements and each slab's far face, which DFT holds as they are. On earlier builds of our DFT code (PAW, 480 eV, dipole correction), r²SCAN+rVV10 first relaxed up to 6 Å on each side of the interface, and the same atoms of each slab alone, for up to three pairs of endings. The reported pair is the one that then had the highest work of separation less the cost of its two cuts, which is the potential's less what the bare slabs gain in DFT. The (001) of NbP is cut with its metal outermost. Wherever its bare slab's outer plane isn't yet wholly of P, the method starts that slab again with its outer bilayer slid and turned over, so that each Nb lies over an atom of P in the next bilayer, and each P over one of Nb. The film is then joined to the substrate again. PET-MAD, with D3, tries 48 placings of the two relaxed slabs as rigid bodies, and r²SCAN+rVV10 relaxes the best. That cell ends 0.14 J/m² below the first, so it's reported, and its positions from the learned potential are that placing's. In the reported joined cell, NbP's outer plane is wholly of P. The other bare slab is the search's own, and may not be its lowest.", "check_against_measurements": {"summary": "The works were compared with published values for 30 pairs. The 6 pairs of solid elements, whose values rest on estimated surface energies, were 0.27 J/m² off (root mean square), but the 24 of a metal on a carbide, nitride or boride, mostly measured as liquid drops and then raised by 28% (the median by which the solid metals' calculated surface energies exceed their liquids' measured surface tensions), were 1.3 J/m² too high on average, and their differences hardly beat predicting none (1.15 against 1.26 J/m²). The work functions of 41 faces, nearly all of elements, were 0.31 eV off, and 0.11 eV too low on average. Works between other compounds, and the distance, are unchecked. About a fifth of the library was added after this comparison: most of its magnets, ordered alloys and semimetals, every crystal of over 24 atoms, and those with Pr, Nd or a noble gas.", "properties": {"work of separation": {"bar": "missed, with an error in a change of 1.18 J/m², against a bar of 0.45 and 1.44 for predicting no change", "least_change_taken_as_resolved": "1.45 J/m²"}, "contact potential": {"bar": "missed, with an error in a change of 0.41 eV, against a bar of 0.30 and 0.82 for predicting no change", "least_change_taken_as_resolved": "0.45 eV"}}}, "warnings": ["Nothing tests how far the two crystals would react in time, or whether this interface could be grown. Other faces, endings or oxygen contents can give very different values."], "caution": "Some of these results are doubtful; see the notes after them.", "substrate": {"formula": "NbP", "space_group": "I4_1md", "lattice_lengths_A": [3.334, 3.334, 11.399], "face": "(001)", "cells_in_the_ending": 1, "outer_planes_before_relaxing": "Nb, P at 0.9 Å, Nb at 2.8 Å", "on_the_relaxed_bare_face": "each element's outermost atom lies at a depth of 0.0 Å for P and 0.8 Å for Nb", "bare_work_function_eV": 4.59}, "film": {"formula": "Nb3Ge", "space_group": "Pm-3n", "lattice_lengths_A": [5.134, 5.134, 5.134], "face": "(100)", "cells_in_the_ending": 1, "outer_planes_before_relaxing": "Nb, Nb₂Ge at 1.3 Å, Nb at 2.6 Å", "on_the_relaxed_bare_face": "each element's outermost atom lies at a depth of 0.0 Å for Nb and 1.2 Å for Ge", "note": "The lattice lengths are the unstrained crystal's, and the bare levels the strained film's.", "bare_work_function_eV": 3.67}, "fit": "2 cells of Nb₃Ge(100) on 5 of NbP(001), with [01-1] along [2-10], in 55.6 Å² and 90 atoms; the film is strained by +2.7% and +2.7% in the plane and −1.7% along its normal", "values": {"work_of_separation_J_per_m2": 2.9, "shortest_distance_across_A": null, "contact_potential_eV": -0.92}, "standard_errors": {}, "definitions": {"work_of_separation_J_per_m2": "The energy to part the interface into two relaxed slabs, with the film still strained.", "shortest_distance_across_A": "The shortest distance between an atom of the substrate and one of the film.", "contact_potential_eV": "The film's work function less the substrate's, on the bare faces that join."}, "search": ["the learned potential PET-MAD, with D3's dispersion, relaxed 32 placings of 2 pairs of endings, and has a work of separation of 4.34 J/m² for the first joined cell, against its own bare slabs", "NbP ends, before relaxing and in one cell of its face, in Nb, P at 0.9 Å, Nb at 2.8 Å", "Nb₃Ge ends, before relaxing and in one cell of its face, in Nb, Nb₂Ge at 1.3 Å, Nb at 2.6 Å"], "other_endings": ["ranked 0.12 J/m² behind, before the first pair was started again, was the pair with Nb₃Ge ending in Nb₂Ge, Nb at 1.3 Å, Nb₂Ge at 2.6 Å", "only the first pair of endings was started again, so the others' values aren't given", "another pair of endings tied with the first, in that ranking or in the potential's alone"], "bonding": null, "structure": {"cell_A": [[3.334, 6.669, 0.0], [-6.669, 3.334, 0.0], [0.0, 0.0, 38.4]], "symbols": "P Nb P Nb P Nb P Nb P Nb P Nb P Nb P Nb P Nb P Nb P Nb P Nb P Nb P Nb P Nb P Nb P Nb P Nb P Nb P Nb P Nb P Nb P Nb P Nb P Nb Nb Nb Ge Nb Nb Nb Ge Nb Nb Nb Ge Nb Nb Nb Ge Nb Nb Nb Ge Nb Nb Nb Ge Nb Nb Nb Ge Nb Nb Nb Ge Nb Nb Nb Ge Nb Nb Nb Ge Nb", "substrate_atoms": 50, "positions_from_the_learned_potential_A": [[-1.67, 4.99, 6.72], [0.0, 6.66, 7.61], [-3.33, 4.99, 9.54], [-1.67, 6.66, 10.51], [-3.33, 3.33, 12.4], [-1.67, 5.0, 13.34], [-1.67, 3.33, 15.24], [0.0, 5.0, 16.11], [-3.33, 5.0, 18.82], [1.67, 6.67, 17.98], [-1.67, 8.33, 6.72], [-3.33, 3.33, 7.61], [-3.33, 8.33, 9.54], [-5.0, 3.33, 10.51], [-3.33, 6.67, 12.4], [-1.67, 8.34, 13.34], [-1.67, 6.67, 15.24], [-3.33, 1.67, 16.11], [0.0, 5.0, 18.82], [-5.0, 3.33, 17.98], [-5.0, 4.99, 6.72], [-3.33, 6.66, 7.61], [0.0, 1.66, 9.54], [-5.0, 6.66, 10.51], [-6.67, 3.33, 12.4], [-5.0, 5.0, 13.34], [-5.0, 3.33, 15.24], [-3.33, 5.0, 16.11], [0.0, 1.67, 18.82], [-5.0, 6.67, 17.98], [1.67, 4.99, 6.72], [-3.33, 9.99, 7.61], [0.0, 4.99, 9.54], [1.67, 6.66, 10.51], [-0.0, 3.33, 12.4], [1.67, 5.0, 13.34], [-5.0, 6.67, 15.24], [-3.33, 8.34, 16.11], [-3.33, 1.67, 18.82], [-1.67, 6.67, 17.98], [-1.67, 1.66, 6.72], [0.0, 3.33, 7.61], [0.0, 8.33, 9.54], [-1.67, 3.33, 10.51], [-0.0, 6.67, 12.4], [-1.67, 1.67, 13.34], [1.67, 6.67, 15.24], [0.0, 1.67, 16.11], [-3.33, 8.34, 18.82], [-1.67, 3.33, 17.98], [-3.55, 4.13, 31.63], [-6.16, 3.26, 31.63], [0.97, 2.87, 31.68], [-3.19, 7.04, 30.71], [-5.28, 4.94, 29.28], [0.55, 4.13, 29.29], [-2.36, 4.53, 29.2], [-3.2, 7.03, 28.05], [-3.62, 4.11, 26.76], [-6.1, 3.29, 26.76], [0.97, 2.87, 26.76], [-3.19, 7.02, 25.52], [-5.27, 4.92, 24.24], [0.55, 4.15, 24.24], [-2.36, 4.53, 24.3], [-3.22, 7.11, 22.89], [-3.6, 4.12, 21.85], [-6.15, 3.27, 21.83], [0.97, 2.87, 21.7], [-3.05, 6.59, 20.53], [1.45, 5.79, 31.63], [-1.16, 4.92, 31.63], [-0.69, 7.87, 31.68], [-1.52, 2.03, 30.71], [-0.27, 6.61, 29.28], [-4.45, 2.46, 29.29], [2.64, 6.2, 29.2], [-1.53, 2.03, 28.05], [1.38, 5.78, 26.76], [-1.1, 4.96, 26.76], [-0.7, 7.87, 26.76], [-1.53, 2.05, 25.52], [-0.26, 6.59, 24.24], [-4.46, 2.48, 24.24], [2.64, 6.2, 24.3], [-1.5, 1.96, 22.89], [1.43, 5.8, 21.83], [-1.13, 4.95, 21.85], [-0.7, 7.87, 21.7], [-1.68, 2.48, 20.53]], "relaxed_positions_A": [[-1.67, 4.99, 6.72], [0.0, 6.66, 7.61], [-3.33, 4.99, 9.54], [-1.67, 6.66, 10.51], [-3.33, 3.33, 12.4], [-1.67, 5.0, 13.34], [-1.63, 3.34, 15.24], [0.03, 5.0, 16.12], [-3.29, 4.87, 19.17], [1.7, 6.66, 18.0], [-1.67, 8.33, 6.72], [-3.33, 3.33, 7.61], [-3.33, 8.33, 9.54], [-5.0, 3.33, 10.51], [-3.33, 6.67, 12.4], [-1.67, 8.34, 13.34], [-1.64, 6.67, 15.25], [-3.3, 1.67, 16.07], [0.12, 4.98, 19.09], [-4.92, 3.4, 18.04], [-5.0, 4.99, 6.72], [-3.33, 6.66, 7.61], [0.0, 1.66, 9.54], [-5.0, 6.66, 10.51], [-6.67, 3.33, 12.4], [-5.0, 5.0, 13.34], [-4.98, 3.34, 15.26], [-3.31, 5.01, 16.12], [0.05, 1.7, 18.95], [-4.97, 6.65, 17.94], [1.67, 4.99, 6.72], [-3.33, 9.99, 7.61], [0.0, 4.99, 9.54], [1.67, 6.66, 10.51], [0.0, 3.33, 12.4], [1.67, 5.0, 13.34], [-4.98, 6.67, 15.23], [-3.3, 8.33, 16.11], [-3.41, 1.55, 18.57], [-1.69, 6.52, 18.0], [-1.67, 1.66, 6.72], [0.0, 3.33, 7.61], [0.0, 8.33, 9.54], [-1.67, 3.33, 10.51], [0.0, 6.67, 12.4], [-1.67, 1.67, 13.34], [1.69, 6.66, 15.26], [0.02, 1.65, 16.13], [-3.22, 8.41, 18.74], [-1.55, 3.38, 18.0], [-3.97, 4.07, 31.5], [-6.58, 3.2, 31.49], [0.56, 2.81, 31.54], [-3.61, 6.98, 30.57], [-5.69, 4.89, 29.14], [0.13, 4.07, 29.15], [-2.78, 4.48, 29.06], [-3.62, 6.98, 27.91], [-4.04, 4.06, 26.62], [-6.52, 3.24, 26.62], [0.55, 2.81, 26.62], [-3.62, 6.99, 25.38], [-5.67, 4.89, 24.08], [0.14, 4.11, 24.13], [-2.76, 4.48, 24.08], [-3.64, 6.98, 22.91], [-4.11, 4.09, 21.62], [-6.6, 3.3, 21.0], [0.51, 2.87, 21.72], [-3.72, 6.92, 20.49], [1.03, 5.74, 31.5], [-1.58, 4.87, 31.49], [-1.11, 7.81, 31.54], [-1.94, 1.98, 30.57], [-0.69, 6.56, 29.14], [-4.87, 2.41, 29.15], [2.22, 6.15, 29.06], [-1.95, 1.98, 27.91], [0.96, 5.73, 26.62], [-1.52, 4.9, 26.62], [-1.12, 7.82, 26.62], [-1.98, 1.99, 25.36], [-0.68, 6.57, 24.09], [-4.84, 2.44, 24.12], [2.22, 6.15, 24.1], [-1.94, 1.96, 22.85], [1.02, 5.79, 21.58], [-1.47, 4.98, 21.25], [-1.15, 7.84, 21.66], [-2.05, 2.19, 20.4]], "largest_force_eV_per_A": 0.067}, "notes_on_the_results": {"warnings": ["The joined cell has rearranged, moving an atom of Nb in NbP by 2.1 Å, and another search could end elsewhere.", "Alone, the slab of NbP has rearranged, moving an atom of Nb by 2.0 Å, much as in the joined cell. Its bare levels are that slab's, and the work is measured against it.", "The new slab is one more start, and not a search of the face's reconstructions, and the second joined cell is one more placing. A lower joined cell would have a higher work, and could have another line-up and dipole. The comparison with measurements had each search's own bare slabs and joined cell, so it doesn't test a work that is found this way.", "The pairs of endings were ranked before this one was started again, and another could come first if it were too. The standard errors don't allow for that, or for a tie between endings.", "The two joined cells are within 0.15 J/m² of each other, so either may form."], "why_null": "Values of shortest_distance_across_A and bonding that aren't known to be sound are left out."}, "run_times": ["structure search with the learned potential PET-MAD and D3 (90 atoms): 152 s on 16 vCPUs (Intel Xeon).", "r²SCAN+rVV10 relaxation of a slab in our DFT code, 5 runs (40 to 90 atoms): 55 to 415 s each on 16 vCPUs (AMD EPYC, Intel Xeon).", "r²SCAN+rVV10 single point of a slab in our DFT code, 5 runs (40 to 90 atoms): 24 to 165 s each on 16 vCPUs (AMD EPYC, Intel Xeon).", "r²SCAN+rVV10 single point of a slab in our DFT code, 5 runs (40 to 90 atoms): 23 to 237 s each on 8 vCPUs (AMD EPYC, Intel Xeon).", "r²SCAN+rVV10 relaxation of a slab in our DFT code, 2 runs (50 to 90 atoms): 51 to 182 s each on 8 vCPUs (AMD EPYC).", "search of a film's placings with the learned potential PET-MAD and D3 (90 atoms): 41 s on 16 vCPUs (Intel Xeon)."]}